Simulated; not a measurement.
{"formula": "Ca4ScTa3N8", "space_group": "R-3m", "property": "plasma frequency and Fermi velocity", "method": {"name": "r²SCAN", "program": "The DFT code and BoltzTraP2 26.3.1", "known_error": "In our tests on 28 metals, its plasma frequencies missed the measured ones by 13% in the median and were mostly too high, most of all in the magnets Fe and FeSn, at 1.7 and 2.6 times the measured."}, "notes": ["BoltzTraP2 interpolated the bands from 146 irreducible k-points. The sums over the Fermi surface are at 300 K, without spin–orbit coupling. The plasma frequency is Drude's, unscreened. All electrons are taken to have one mean free path λ, which isn't calculated. Correlations that make electrons heavier are left out."], "values": {"plasma_frequency_eV": 4.25, "rms_fermi_velocity_1e5_m_per_s": 6.79, "resistivity_times_mean_free_path_1e-16_ohm_m2": 18.8, "lowest_plasma_frequency_eV": 3.84, "highest_plasma_frequency_eV": 4.45, "resistivity_times_mean_free_path_along_best_axis_1e-16_ohm_m2": 17.8, "resistivity_times_mean_free_path_along_worst_axis_1e-16_ohm_m2": 21.3}, "structure": {"cell": {"a": 6.384, "c": 16.579}, "sites": [["Ca", "3a", 0, 0, 0], ["Ca", "9e", 0.5, 0, 0], ["Sc", "3b", 0, 0, 0.5], ["Ta", "9d", 0.5, 0, 0.5], ["N", "6c", 0, 0, 0.2375], ["N", "18h", 0.161, 0.839, 0.0967]], "relaxed_in": "r²SCAN", "starting_structure": "a calculated one from the Alexandria database"}, "ground_state": {"method": "r²SCAN", "program": "dft", "energy_above_hull_meV_per_atom": 19, "magnetic_order": "none"}, "notes_on_the_results": {"notes": ["The plasma frequency is 4.45 eV in the ab plane and 3.84 along c, with a root mean square of 4.25. On their own k-mesh, these sums have 0.18 states per eV and atom at the Fermi level.", "The resistivity times λ is 17.8 × 10⁻¹⁶ Ω m² in the ab plane and 21.3 along c, with a harmonic mean of 18.8.", "The remaining notes are on the crystal's structure and ground state.", "The ground state's Fermi level lies about 1.3 eV above a gap of about 0.5 eV, with 2 electrons between them for every 16 atoms."]}, "run_times": {"this_property": ["r²SCAN single point with band energies, 3 runs (16 atoms, 6×6×6 k-mesh): from 9 s (bands at 49 k-points) to 21 s (bands at 320 k-points) on 16 vCPUs (AMD EPYC), summing to 47 s.", "BoltzTraP2, band interpolation and Boltzmann transport, 2 runs (16 atoms, 3 bands): 3 s (146 irreducible k-points) and 4 s (49 irreducible k-points) on 4 vCPUs (AMD EPYC).", "Together these used 13 vCPU-minutes."]}}